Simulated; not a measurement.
{"formula": "HfNiPd2", "space_group": "P4/mmm", "property": "Bader charges", "method": {"name": "r²SCAN, with Bader's analysis of the density", "program": "our DFT code", "known_error": "In our tests on over 100 crystals, our DFT code's and VASP's mean charges of an element differed by 0.01 e in the median, and by about 0.3 e at most, in perchlorates, where our DFT code's match a calculation with all the electrons."}, "notes": ["A Bader charge is not an oxidation state: in a salt it's usually smaller, and in an alloy it also counts how the atoms share the space.", "Our own script averages the atoms' charges, and gives any maximum of the density on a bond between two like atoms of a non-metal or metalloid to those atoms.", "Electrons between the atoms, as in an electride, count as an atom's unless the density has a maximum there.", "The values leave out spin–orbit coupling."], "values": {"mean_charges_e": {"Hf": 1.78, "Ni": -0.32, "Pd": -0.73}, "mean_basin_volumes_Å3": {"Hf": 12.3, "Ni": 13.1, "Pd": 16.9}}, "structure": {"cell": {"a": 3.891, "c": 3.907}, "sites": [["Hf", "1a", 0, 0, 0], ["Ni", "1c", 0.5, 0.5, 0], ["Pd", "2e", 0, 0.5, 0.5]], "relaxed_in": "r²SCAN", "starting_structure": "a calculated one from the Alexandria database"}, "ground_state": {"method": "r²SCAN", "program": "our DFT code", "energy_above_hull_meV_per_atom": 62, "magnetic_order": "none"}, "run_times": {"this_property": ["Our DFT code, r²SCAN single point with Bader charges (4 atoms, 3,528 k-points): 21 s on 4 vCPUs (AMD EPYC)."]}}